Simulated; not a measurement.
{"formula": "Mn3Fe2Ti(PO4)6", "space_group": "P1", "property": "orbital make-up of the electronic states", "method": {"name": "r²SCAN+U (U = 1.7 eV on Mn, 2.5 eV on Fe and 1.4 eV on Ti), with Löwdin's projections of the states", "program": "our DFT code", "known_error": "In our tests on eleven compounds of Cr to Ni, VASP's U, which acts on other orbitals than our DFT code's, gave the d states 1 to 9 points more of the valence edge, in one made the lowest empty state another band's, and moved the d states' centre up by up to 0.4 eV and the anion's p down by up to 0.6 in the five where those were compared, while another choice of orbitals often changes a share by 10 to 60% of itself."}, "notes": ["Our DFT code projects the states on free atoms' orbitals, made orthogonal by Löwdin's method, and our own script averages over energy, so counts and shares are approximate.", "A shell's centre is the mean energy of the middle 80% of its filled states, over all its element's atoms, and its marks are the means around their 10% and 90% points. Its count includes its share of the bonds, so a formally empty shell has one too.", "What a shell has below the lowest energy that is counted, as in the 2s bands of N, O and F, is left out, so its count can be short.", "Energies are from the valence-band top, and states are counted down to −12 eV. A shell may have gaps between its marks, so its centre is a mean and needn't be a level. Weight in a distant band can pull a mark far out, and the centre too.", "The U lowers the filled states of the shell that it acts on and raises the empty ones, so these figures depend on its size.", "The shares of the highest filled and the lowest empty state are means over any states that are degenerate with them. Those within 0.3 eV can differ, since a flatter band nearby can outweigh that state.", "The rest of the states lies in shells that aren't named, such as most elements' outer s, or in no orbital, as between the atoms. Most metals' empty p shells aren't projected on, so their neighbours' counts and shares take in part of that weight.", "The remaining notes are on the crystal's structure and ground state.", "In our tests on oxides, the gap in r²SCAN with a U missed measured ones by 0.5 eV on average, and was about as often too wide as too narrow.", "r²SCAN+U can choose the wrong magnetic order, or give one to a crystal that really has none.", "With a U, an order of the d orbitals can distort a crystal far more than it really does."], "caution": "The crystal's structure or ground state is in some doubt; see the notes after the results.", "values": {"filled_shells": {"Mn 3d": {"electrons_per_atom": 4.8, "centre_eV": -4.45, "lower_mark_eV": -7.4, "upper_mark_eV": -1.4}, "Fe 3d": {"electrons_per_atom": 6.1, "centre_eV": -3.25, "lower_mark_eV": -5.9, "upper_mark_eV": -0.3}, "Ti 3d": {"electrons_per_atom": 1.9, "centre_eV": -5.18, "lower_mark_eV": -8.4, "upper_mark_eV": -2.2}, "P 3p": {"electrons_per_atom": 1.0, "centre_eV": -6.26, "lower_mark_eV": -7.7, "upper_mark_eV": -3.3}, "O 2p": {"electrons_per_atom": 5.0, "centre_eV": -4.07, "lower_mark_eV": -7.8, "upper_mark_eV": -1.5}}, "shares_within_0.3_eV_of_the_valence_band_top_percent": {"Fe 3d": 90, "O 2p": 6, "Mn 3d": 1, "the rest": 2}, "shares_within_0.3_eV_of_the_conduction_band_bottom_percent": {"Mn 3d": 54, "O 2p": 33, "P 3p": 2, "the rest": 10}, "shares_of_the_highest_filled_state_percent": {"Fe 3d": 91, "O 2p": 6, "the rest": 2}, "shares_of_the_lowest_empty_state_percent": {"Mn 3d": 60, "O 2p": 25, "P 3p": 3, "the rest": 12}, "other_spins_edge_below_the_valence_band_top_eV": 0.41, "other_spins_edge_above_the_conduction_band_bottom_eV": 0.78, "top_and_bottom_have_opposite_spins": true}, "structure": {"cell": {"a": 8.26, "b": 8.45, "c": 8.547, "alpha": 119.59, "beta": 118.65, "gamma": 90.03}, "sites": [["Mn", "1a", 0, 0, 0], ["Mn", "1a", 0.1453, 0.7113, 0.4228], ["Mn", "1a", 0.6409, 0.2084, 0.414], ["Fe", "1a", 0.0731, 0.3537, 0.7048], ["Fe", "1a", 0.5725, 0.8546, 0.7066], ["Ti", "1a", 0.504, 0.4947, 0.9942], ["P", "1a", 0.3163, 0.0953, 0.9054], ["P", "1a", 0.3195, 0.3983, 0.501], ["P", "1a", 0.3185, 0.8142, 0.207], ["P", "1a", 0.8125, 0.5974, 0.4882], ["P", "1a", 0.8262, 0.8973, 0.2127], ["P", "1a", 0.842, 0.3207, 0.9301], ["O", "1a", 0.0043, 0.67, 0.5231], ["O", "1a", 0.0103, 0.8579, 0.3335], ["O", "1a", 0.0136, 0.4803, 0.1535], ["O", "1a", 0.1291, 0.0383, 0.8833], ["O", "1a", 0.1347, 0.846, 0.078], ["O", "1a", 0.1382, 0.2441, 0.2992], ["O", "1a", 0.3058, 0.2624, 0.8739], ["O", "1a", 0.3111, 0.4301, 0.6929], ["O", "1a", 0.3118, 0.6167, 0.0404], ["O", "1a", 0.3304, 0.9309, 0.7183], ["O", "1a", 0.3309, 0.7952, 0.385], ["O", "1a", 0.335, 0.5961, 0.5267], ["O", "1a", 0.4992, 0.1442, 0.1083], ["O", "1a", 0.5029, 0.9745, 0.3332], ["O", "1a", 0.5083, 0.3635, 0.5252], ["O", "1a", 0.6425, 0.5219, 0.2586], ["O", "1a", 0.6451, 0.7384, 0.1024], ["O", "1a", 0.6508, 0.3636, 0.8932], ["O", "1a", 0.7719, 0.7525, 0.6448], ["O", "1a", 0.8058, 0.9062, 0.0283], ["O", "1a", 0.8127, 0.1253, 0.9028], ["O", "1a", 0.8345, 0.4328, 0.5217], ["O", "1a", 0.8392, 0.0923, 0.3873], ["O", "1a", 0.8748, 0.3054, 0.7632]], "relaxed_in": "r²SCAN+U (U = 1.7 eV on Mn, 2.5 eV on Fe and 1.4 eV on Ti)", "starting_structure": "a calculated one from the Alexandria database"}, "ground_state": {"method": "r²SCAN+U", "program": "our DFT code", "energy_above_hull_meV_per_atom": 66, "magnetic_order": "ferrimagnetic", "kind_of_order_is_decided_in_this_method": false}, "notes_on_the_results": {"notes": ["The remaining notes are on the crystal's structure and ground state.", "The crystal's relaxation began in space group R3 with 36 atoms in the primitive cell, and didn't keep that symmetry.", "The magnetic order is undecided, since the lowest states are too close to rank with confidence.", "The electrons with a U may settle in several states, and this is the lowest that a search found in this cell."]}, "run_times": {"this_property": ["Our DFT code, r²SCAN+U single point with density of states (36 atoms, 5×5×5 k-mesh, 576-point k-mesh for the density of states, spin-polarised): 17 min on 16 vCPUs (AMD EPYC)."]}}